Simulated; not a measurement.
{"formula": "ZnIn2Se2S2", "space_group": "C2", "property": "second-order optical susceptibility", "method": {"name": "r²SCAN perturbation theory to third order, for the electrons at low frequency with the ions held, on the structure from r²SCAN+rVV10", "program": "The DFT code, with our own scripts for the figures over directions", "known_error": "In our tests on 17 crystals with gaps over 1.5 eV in r²SCAN, a main entry was typically 15% from the one measured with infrared light and at worst 3 times it, in NaNO₂, and small entries were far rougher."}, "notes": ["The response has local fields but no excitons, and keeps r²SCAN's own gap, which is about 1.7 eV on its k-mesh, though a mesh can miss the band edges.", "d is half of χ⁽²⁾, in Voigt's notation with x along a, y along b and z normal to both. Symmetry, and Kleinman's at low frequency, gives the entries that aren't listed, and all change sign in the inverted crystal.", "A powder's d is Kurtz and Perry's root mean square over orientations, which ignores phase matching. The largest d is a size, without its sign.", "Miller's ratio is the powder's d over the cube of the mean linear susceptibility.", "A direction in square brackets is a lattice vector's.", "The remaining notes are on the crystal's structure and ground state.", "The gap in r²SCAN+rVV10 is typically 20 to 30% too narrow, by our tests."], "values": {"powder_d_pm_per_V": 23.9, "largest_d_with_pump_and_harmonic_polarised_alike_pm_per_V": 35.9, "light_polarised_for_that_d": "along [210]", "d_pm_per_V": {"d16": -30.7, "d23": 25.3, "d22": -2.05, "d14": -0.97}, "refractive_indices_for_light_polarised": {"at θ = 1° from z and φ = 180° from x": 2.483, "along b": 2.483, "along a": 2.529}, "miller_ratio_pm_per_V": 0.166}, "structure": {"cell": {"a": 7.849, "b": 11.291, "c": 5.585, "beta": 134.44}, "sites": [["Zn", "2a", 0, 0, 0], ["In", "2a", 0, 0.503, 0], ["In", "2b", 0, 0.7586, 0.5], ["Se", "4c", 0.2104, 0.1372, 0.477], ["S", "4c", 0.2469, 0.3772, 0.9741]], "relaxed_in": "r²SCAN+rVV10", "starting_structure": "a calculated one from the Open Quantum Materials Database"}, "ground_state": {"method": "r²SCAN+rVV10", "program": "dft", "energy_above_hull_meV_per_atom": 20, "magnetic_order": "none"}, "run_times": {"this_property": ["r²SCAN DFPT Raman tensors and χ⁽²⁾ with their ground state (7 atoms, 4×4×4 k-mesh, 1,053-point k-mesh for the density and further k-points of its own for the field's response): 13 min on 16 vCPUs (Intel Xeon)."]}}